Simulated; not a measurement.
{"formula": "CuBO2", "space_group": "I-42d", "property": "point defect", "of": {"defect": "O vacancy"}, "method": {"name": "HSE06 supercell at one k-point, with the atoms held where r²SCAN left them after a search in PBEsol, and corrected for its size", "program": "VASP 6.6.1, with our DFT code for the band gap and the permittivities, and pydefect 0.10.1 for the correction", "known_error": "Seven anion vacancies' levels were 0.5 eV from measured ones on average."}, "notes": ["Charges from +2 to 0 were calculated, in a supercell of 104 atoms whose images lie 9.7 Å apart. There, at one mean-value k-point, away from Γ, VASP relaxed six defect structures with PBEsol, and then, with r²SCAN, the best at each charge that the defect held. A relaxation stops, often at its first step in the second functional, once it is predicted to gain under 4 meV more in the first or 8 meV in the second, and that gain is counted. One that runs out of steps may have up to 50 meV left. The size correction (after Kumagai and Oba) uses a static permittivity of 9.9 to 11.2 by axis.", "VASP then ran HSE06 on one of the defect's structures and on the perfect cell, with the atoms held. Those are the states that were stable in r²SCAN or might become so, and the hybrid hasn't tested any other charge. The valence-band top is the perfect cell's highest level, moved by r²SCAN's step from its k-point to the true top, and the gap of 2.9 eV is HSE06's by our DFT code.", "The remaining notes are on the crystal's structure and ground state.", "r²SCAN binds monovalent Cu in oxides too weakly against divalent Cu and the metal, by about 0.1 eV for each Cu atom in our test against measurement. So it makes Cu₂O unstable against CuO and Cu, though the real one is stable.", "r²SCAN puts Cu's and Ag's filled d levels too high, so such a compound's gap is typically 0.8 to 1.5 eV too narrow, and can close."], "caution": "Some of these results are doubtful; see the notes after them.", "values": {"host_band_gap_eV": 2.9, "stable_charges": [0], "further_charges_may_be_stable": true, "transition_levels": []}, "structure": {"cell": {"a": 4.326, "c": 6.856}, "sites": [["Cu", "4a", 0, 0, 0], ["B", "4b", 0, 0, 0.5], ["O", "8d", 0.3694, 0.25, 0.125]], "relaxed_in": "r²SCAN", "starting_structure": "a guess, made by putting other elements into a known structure and scaling its cell"}, "ground_state": {"method": "r²SCAN", "program": "our DFT code", "energy_above_hull_meV_per_atom": 232, "magnetic_order": "none"}, "notes_on_the_results": {"notes": ["The defect is neutral at every Fermi level, with no level found in the gap. No positive state was found to be stable in the gap. No negative state was found to be stable in the gap.", "Counting from the valence-band top, the study from r²SCAN's energies, in the same gap, has no level in the gap.", "At a charge of 0, its 2 nearest B (at first 1.49 Å away) move about 0.15 Å outwards.", "No run was made at a negative charge, since the search stops where PBEsol shows no level of the defect's own for more electrons, so such a state isn't ruled out.", "HSE06 often makes so wide a gap too narrow, by a few tenths of an eV or, in the widest, by over 2 eV, so levels may lie further from one edge or both than is given, and one just inside the true gap may be missed."]}, "run_times": {"this_property": ["Our DFT code, r²SCAN single point (8 atoms, 128 k-points): 5 s on 4 vCPUs (AMD EPYC).", "Our DFT code, HSE06 single point with band energies (8 atoms, 245 k-points, bands at 1 k-point): 13 min on 16 vCPUs (AMD EPYC).", "Our DFT code, r²SCAN single point with band energies (8 atoms, 7×7×7 k-mesh, bands at 4 k-points): 8 s on 4 vCPUs (AMD EPYC).", "Our DFT code, r²SCAN DFPT Γ-point phonons, permittivity and Born charges with their ground state (8 atoms, 7×7×7 k-mesh, further k-points of its own for the field's response): 22 s on 16 vCPUs (AMD EPYC).", "pydefect, finite-size charge corrections, 3 runs: 2 s each on 4 vCPUs (AMD EPYC), summing to 6 s.", "Its runs, timed or not, include those on the perfect crystal, and the semilocal search for the defect's structures."]}}